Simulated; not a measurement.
{"formula": "NaTl2CaBr5", "space_group": "Cmc2_1", "property": "relaxed structure and formation energy", "method": {"name": "r²SCAN+rVV10", "program": "our DFT code"}, "notes": ["A learned potential took the relaxation's first steps, and DFT finished it. No distortion of lower symmetry was looked for, except any that an order of spins or orbitals brings, so the crystal may be unstable against one.", "The values with spin–orbit coupling rest on a further run, with no atom moved. All the others leave it out. In our tests on six compounds, our DFT code and VASP differed by 0.01 eV per atom on average in the coupling's effect on the formation energy.", "The hull is built from a list of measured and predicted phases of these elements, in the same method. Most of those were relaxed by a learned potential and then loosely by DFT, which in a few left the potential's cell as it was.", "Without spin–orbit coupling, which lowers free atoms of Tl, Pb, Bi and Po, the cohesive energy is too high.", "A label such as Tl1 counts that element's sites, in the structure's order.", "The formation energy is relative to bcc Na, hcp Tl, fcc Ca and solid Br₂.", "Our list of phases has no other structure of this formula, so none was compared.", "Without spin–orbit coupling, the gap in r²SCAN+rVV10 of a halide of Tl or Pb is typically about 10% too narrow.", "With spin–orbit coupling a gap in r²SCAN+rVV10 is usually too narrow, so it needn't be nearer the real one than the gap without."], "structure": {"cell": {"a": 4.333, "b": 18.607, "c": 14.251}, "sites": [["Na", "4a", 0, 0.0287, 0], ["Tl", "4a", 0, 0.3653, 0.1573], ["Tl", "4a", 0, 0.4039, 0.78], ["Ca", "4a", 0, 0.2848, 0.4388], ["Br", "4a", 0, 0.0085, 0.6853], ["Br", "4a", 0, 0.131, 0.4608], ["Br", "4a", 0, 0.1888, 0.0719], ["Br", "4a", 0, 0.2269, 0.801], ["Br", "4a", 0, 0.4349, 0.3912]], "relaxed_in": "r²SCAN+rVV10", "before_relaxation": {"source": "a calculated one from the Alexandria database", "space_group": "Cmc2_1", "cell": {"a": 4.412, "b": 18.847, "c": 15.138}, "sites": [["Na", "4a", 0, 0.0409, 0], ["Tl", "4a", 0, 0.3664, 0.1506], ["Tl", "4a", 0, 0.4146, 0.7911], ["Ca", "4a", 0, 0.2766, 0.423], ["Br", "4a", 0, 0.006, 0.676], ["Br", "4a", 0, 0.1247, 0.4576], ["Br", "4a", 0, 0.1995, 0.0478], ["Br", "4a", 0, 0.2349, 0.7918], ["Br", "4a", 0, 0.4287, 0.3894]]}}, "values": {"formation_energy_eV_per_atom": -1.568, "energy_above_hull_meV_per_atom": 36, "cohesive_energy_eV_per_atom": 3.29, "band_gap_eV": 3.28, "gap_is_direct": false, "least_direct_gap_eV": 3.62, "density_g_per_cm3": 5.04, "volume_Å3_per_atom": 31.91, "magnetic_order": "none", "formation_energy_with_spin_orbit_eV_per_atom": -1.527, "band_gap_with_spin_orbit_eV": 2.93, "least_direct_gap_with_spin_orbit_eV": 3.29, "dimensions_of_bonding": 3, "is_polar": true, "nearest_neighbours_Å": {"Na–Br": 2.73, "Ca–Br": 2.87, "Tl–Br": 3.21}, "neighbours": {"Na": "5 Br at 2.73 to 3.15 Å [distorted NaBr₅ trigonal bipyramid]", "Tl1": "8 Br at 3.22 to 3.58 Å", "Tl2": "6 Br at 3.21 to 3.43 Å [2 more Br at 4.06 Å]", "Ca": "6 Br at 2.87 to 2.93 Å [CaBr₆ octahedron, angles 84 to 96°]", "Br1": "1 Na at 2.73 Å and 4 Tl (2 at 3.21 and 2 at 3.22 Å)", "Br2": "1 Ca at 2.88 Å, 1 Na at 3.02 Å and 4 Tl (2 at 3.43 and 2 at 3.54 Å)", "Br3": "2 Ca at 2.92 Å, 1 Na at 3.15 Å and 1 Tl at 3.50 Å", "Br4": "2 Ca at 2.93 Å (95° apart) and 3 Tl (1 at 3.31 and 2 at 3.44 Å)", "Br5": "2 Na at 2.75 Å, 1 Ca at 2.87 Å and 2 Tl at 3.39 and 3.58 Å"}, "lowest_mixture_of_other_formulas": [{"formula": "TlCaBr3", "space_group": "Cmcm", "share_of_atoms": 0.556, "formation_energy_eV_per_atom": -1.785, "structure_is_from": "the Materials Project"}, {"formula": "NaBr", "space_group": "Fm-3m", "share_of_atoms": 0.222, "formation_energy_eV_per_atom": -1.8, "structure_is_from": "the Materials Project"}, {"formula": "TlBr", "space_group": "Pm-3m", "share_of_atoms": 0.222, "formation_energy_eV_per_atom": -0.954, "structure_is_from": "the Materials Project"}], "energy_above_that_mixture_meV_per_atom": 36}, "notes_on_the_results": {"notes": ["Through its 5 Br, Na shares edges with 4 Tl and 2 Ca, and corners with 2 Na (Na–Br–Na 104°), 5 Tl and 1 Ca. Through its 8 Br, Tl1 shares faces with 3 Tl and 1 Ca, edges with 2 Na, 1 Tl and 2 Ca, and corners with 3 Na, 6 Tl and 2 Ca. Through its 6 Br, Tl2 shares a face with 1 Tl, edges with 2 Na, 3 Tl and 2 Ca, and corners with 2 Na, 6 Tl (Tl–Br–Tl 116 to 170°) and 1 Ca. Through its 6 Br, Ca shares a face with 1 Tl, edges with 2 Na, 4 Tl and 2 Ca, and corners with 1 Na and 3 Tl.", "No moments survive from a start with parallel spins.", "The band gap is indirect, from Γ to a point near k = (0.48, 0.01, 0). The least direct gap lies at Γ. Here k is in the reciprocal axes of the conventional cell."], "on_the_method": {"known_error": "On compounds with a large volume per atom in our tests, it missed measured formation enthalpies by 0.06 eV per atom and volumes by 1.7% on average. Its competing phases and elements may have used any of our builds. Put on one zero, their energies agreed within 0.13 meV per atom in nine of ten, but about one magnetic run in fifty ended in another state."}}, "run_times": {"relaxation_and_ground_state": ["The learned potential PET-MAD, first guess at the structure, which DFT may not use (18 atoms): 10 s on 4 vCPUs (Intel Xeon).", "Our DFT code, r²SCAN+rVV10 single point, 2 runs (18 atoms): 19 s (12 k-points) and 56 s (20 k-points, spin-polarised) on 4 vCPUs (Intel Xeon).", "Our DFT code, r²SCAN+rVV10 relaxation, 2 runs (18 atoms): 16 s (80 k-points, 2 steps) and 25 s (20 k-points, 8 steps) on 16 vCPUs (Intel Xeon).", "Our DFT code, r²SCAN+rVV10 single point with band energies, 4 runs (18 atoms, 20 k-points): from 13 s (bands at 14 k-points) to 35 s (bands at 54 k-points) on 16 vCPUs (Intel Xeon), summing to 91 s.", "Our DFT code, r²SCAN+rVV10+SOC single point with band energies, 2 runs (18 atoms, 12 k-points): 38 s (with a search for the band edges over many further k-points) and 40 s (bands at 12 k-points) on 16 vCPUs (Intel Xeon).", "Together these used 62 vCPU-minutes."]}}